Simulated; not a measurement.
{"formula": "Mo4MnSi3", "space_group": "I4/mcm", "property": "magnetic moments under pressure", "method": {"name": "r²SCAN, from cells of slightly less and more volume with the shape and atoms relaxed, at 0 K", "program": "dft", "known_error": "In our tests of r²SCAN on three strongly magnetic metals, the net moment's fall with pressure was within 12% of the measured one in two of them, but three times too small in YFe₂, and in 29 crystals whose d ln m/d ln V was 1 or more, another meta-GGA found no magnetic order in half, and typically differed by a factor of two in the rest."}, "notes": ["The remaining notes are on the crystal's structure and ground state.", "r²SCAN can give a metal moments that are too large, or that the real one lacks, and can choose the wrong order."], "structure": {"cell": {"a": 9.564, "c": 4.829}, "sites": [["Mo", "16k", 0.0795, 0.2253, 0], ["Mn", "4b", 0, 0.5, 0.25], ["Si", "4a", 0, 0, 0.25], ["Si", "8h", 0.1596, 0.6596, 0]], "relaxed_in": "r²SCAN", "starting_structure": "a guess, made by putting other elements into another crystal's structure, and relaxing or resizing it with learned potentials"}, "values": {"log_moment_slope_with_log_volume": 1.85, "hydrostatic_bulk_modulus_GPa": 228}, "ground_state": {"method": "r²SCAN", "program": "dft", "energy_above_hull_meV_per_atom": 0, "magnetic_order": "antiferromagnetic"}, "notes_on_the_results": {"notes": ["With 2% less and more volume (steps of 0.02 in ln V), and the shape and atoms relaxed, in the same magnetic order, the pressure changes by +4.78 and −4.35 GPa, which is a bulk modulus of 228 GPa. Each 1% of volume changes a by 0.31% and c by 0.38%.", "The integral of the spin density's size, which is 0.45 μB per atom, changes by −3.67% when squeezed and by +3.73% when stretched, so d ln m/d ln V is 1.85."]}, "run_times": {"this_property": ["r²SCAN relaxation in a fixed cell, 6 runs (32 atoms, 216 k-points, spin-polarised): from 72 s (2 steps) to 3.0 min (3 steps) on 16 vCPUs, summing to 10 min."]}}